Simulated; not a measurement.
{"formula": "Ta2NbGe6", "space_group": "C222", "property": "relaxed structure and formation energy", "method": {"name": "r²SCAN", "program": "dft", "known_error": "On alloys and other crystals with few anions or none in our tests, it missed measured formation enthalpies by 0.05 eV per atom and volumes by 1.5% on average. Its competing phases and elements may have used any of our builds. Put on one zero, their energies agreed within 0.13 meV per atom in nine of ten, but about one magnetic run in fifty ended in another state."}, "notes": ["A learned potential took the relaxation's first steps, and DFT finished it. No distortion of lower symmetry was looked for, except any that an order of spins or orbitals brings, so the crystal may be unstable against one.", "The values with spin–orbit coupling rest on a further run, with no atom moved. All the others leave it out.", "The hull is built from a list of measured and predicted phases of these elements, in the same method. Most of those were relaxed by a learned potential and then loosely by DFT, which in a few left the potential's cell as it was.", "In our tests the cohesive energies of 22 transition metals missed by 0.4 eV per atom on average, and a compound carries its elements' errors in proportion.", "The states at the Fermi level are averaged over about 0.1 eV.", "A label such as Ge1 counts that element's sites, in the structure's order.", "The formation energy is relative to bcc Ta, bcc Nb and diamond Ge.", "Our list of phases has no other structure of this formula, so none was compared."], "values": {"formation_energy_eV_per_atom": -0.241, "energy_above_hull_meV_per_atom": 17, "cohesive_energy_eV_per_atom": 5.31, "band_gap_eV": 0.0, "states_at_fermi_level_per_eV_per_atom": 0.42, "unenhanced_sommerfeld_coefficient_mJ_per_K2_per_mol_of_atoms": 0.99, "density_g_per_cm3": 10.23, "volume_Å3_per_atom": 16.07, "magnetic_order": "none", "formation_energy_with_spin_orbit_eV_per_atom": -0.24, "band_gap_with_spin_orbit_eV": 0.0, "states_at_fermi_level_with_spin_orbit_per_eV_per_atom": 0.4, "dimensions_of_bonding": 3, "is_polar": false, "nearest_neighbours_Å": {"Ge–Ge": 2.65, "Ta–Ge": 2.67, "Nb–Ge": 2.68}, "neighbours": {"Ta": "10 Ge at 2.67 to 2.90 Å, 2 Ta at 3.34 Å and 2 Nb at 3.36 Å", "Nb": "10 Ge (4 at 2.68, 4 at 2.86 and 2 at 2.89 Å) and 4 Ta at 3.36 Å", "Ge1": "5 Ge (2 at 2.66, 1 at 2.82 and 2 at 2.89 Å), 2 Ta at 2.68 Å and 3 Nb (2 at 2.86 and 1 at 2.89 Å)", "Ge2": "5 Ge at 2.65 to 2.91 Å, 4 Ta at 2.67 to 2.90 Å and 1 Nb at 2.68 Å"}, "lowest_mixture_of_other_formulas": [{"formula": "Ta5Ge3", "space_group": "I4/mcm", "share_of_atoms": 0.356, "formation_energy_eV_per_atom": -0.418, "structure_is_from": "our own calculations"}, {"formula": "NbGe2", "space_group": "P6_222", "share_of_atoms": 0.333, "formation_energy_eV_per_atom": -0.329, "structure_is_from": "the Materials Project"}, {"formula": "Ge", "share_of_atoms": 0.311}], "energy_above_that_mixture_meV_per_atom": 17}, "structure": {"cell": {"a": 4.973, "b": 8.608, "c": 6.757}, "sites": [["Ta", "4k", 0.25, 0.25, 0.6655], ["Nb", "2a", 0, 0, 0], ["Ge", "4g", 0, 0.3361, 0], ["Ge", "8l", 0.2454, 0.4187, 0.3331]], "relaxed_in": "r²SCAN", "before_relaxation": {"source": "a calculated one from the Alexandria database", "space_group": "C222", "cell": {"a": 5.003, "b": 8.67, "c": 6.82}, "sites": [["Ta", "4k", 0.25, 0.25, 0.6653], ["Nb", "2a", 0, 0, 0], ["Ge", "4g", 0, 0.3352, 0], ["Ge", "8l", 0.2466, 0.4184, 0.3329]]}}, "notes_on_the_results": {"notes": ["The relaxed crystal is itself among the listed phases, one from Alexandria.", "No lower state came from starting with parallel or opposed spins."]}, "run_times": {"relaxation_and_ground_state": ["The learned potential PET-MAD, first guess at the structure, which DFT may not use (9 atoms): 11 s on 4 vCPUs (AMD EPYC).", "r²SCAN single point, 8 runs (9 atoms): from 13 s (72 k-points, spin-polarised) to 36 s (600 k-points) on 4 vCPUs (AMD EPYC), summing to 2.8 min.", "r²SCAN single point, 4 runs (18 atoms, spin-polarised, light settings): from 17 s (120 k-points) to 24 s (150 k-points) on 16 vCPUs (AMD EPYC), summing to 85 s.", "r²SCAN relaxation, 2 runs (9 atoms): 13 s (320 k-points, 5 steps) and 14 s (600 k-points, 3 steps) on 16 vCPUs (AMD EPYC).", "r²SCAN single point with band energies (9 atoms, 320 k-points, bands at 246 k-points): 15 s on 16 vCPUs (AMD EPYC).", "r²SCAN single point with density of states (9 atoms, 180 k-points, 1,440-point k-mesh for the density of states): 13 s on 16 vCPUs (AMD EPYC).", "r²SCAN+SOC single point with density of states (9 atoms, 180 k-points, 1,440-point k-mesh for the density of states): 53 s on 16 vCPUs (AMD EPYC).", "Together these used 63 vCPU-minutes."]}}